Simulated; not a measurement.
{"formula": "Hf(Se2O5)(SeO4)", "space_group": "Cc", "property": "elastic stiffness", "method": {"name": "r²SCAN, from the stresses under strains of about 1% with the atoms relaxed, at 0 K", "program": "dft", "known_error": "In our tests of r²SCAN on semiconductors and insulators without moments, the bulk modulus was typically 6% from the measured one (167 crystals), and the shear modulus 4%, mostly too high (57)."}, "notes": ["The constants are the independent ones, in Voigt's notation, with x along a and y in the plane of a and b.", "The first three moduli are a polycrystal's, as Hill's means of Reuss's and Voigt's bounds, and they give the sound speeds and the Debye temperature. The hydrostatic bulk modulus is a single crystal's, in the limit of zero pressure. The minimum conductivity is Cahill's estimate of what vibrations alone would carry in the same solid fully disordered, at high temperature, and isn't the crystal's.", "An elastically stable crystal can still have unstable vibrations.", "The values leave out spin–orbit coupling.", "The remaining notes are on the crystal's structure and ground state.", "The gap in r²SCAN is typically 20 to 30% too narrow, by our tests."], "structure": {"cell": {"a": 13.9, "b": 6.809, "c": 10.064, "beta": 119.7}, "sites": [["Hf", "4a", 0, 0.1999, 0], ["Se", "4a", 0.1212, 0.4857, 0.8126], ["Se", "4a", 0.2649, 0.0039, 0.2997], ["Se", "4a", 0.3475, 0.393, 0.7044], ["O", "4a", 0.0416, 0.4636, 0.1261], ["O", "4a", 0.049, 0.327, 0.8553], ["O", "4a", 0.1513, 0.0713, 0.1373], ["O", "4a", 0.1516, 0.3166, 0.4139], ["O", "4a", 0.2291, 0.3655, 0.8347], ["O", "4a", 0.3367, 0.1293, 0.718], ["O", "4a", 0.3434, 0.2042, 0.3321], ["O", "4a", 0.4278, 0.3781, 0.6239], ["O", "4a", 0.449, 0.4395, 0.8841]], "relaxed_in": "r²SCAN", "starting_structure": "a calculated one from the Alexandria database"}, "values": {"bulk_modulus_GPa": 49.1, "shear_modulus_GPa": 21.5, "young_modulus_GPa": 56.4, "poisson_ratio": 0.31, "elastically_stable": true, "elastic_constants_GPa": {"C11": 96.9, "C12": 39.0, "C13": 51.2, "C22": 65.8, "C23": 28.3, "C33": 64.6, "C44": 24.2, "C55": 35.1, "C66": 19.6, "C15": -0.9, "C25": 0.0, "C35": 2.6, "C46": 5.6}, "density_g_per_cm3": 4.49, "hydrostatic_bulk_modulus_GPa": 46.7, "bulk_modulus_bounds_GPa": [46.7, 51.6], "shear_modulus_bounds_GPa": [20.0, 23.0], "universal_anisotropy_index": 0.85, "bulk_over_shear_modulus": 2.28, "young_moduli_along_x_y_z_GPa": [51.0, 48.5, 36.1], "linear_compressibilities_along_x_y_z_per_TPa": [0.61, 10.3, 10.5], "longitudinal_sound_speed_km_per_s": 4.16, "transverse_sound_speed_km_per_s": 2.19, "mean_sound_speed_km_per_s": 2.45, "debye_temperature_K": 290, "minimum_lattice_thermal_conductivity_W_per_m_K": 0.75}, "ground_state": {"method": "r²SCAN", "program": "dft", "energy_above_hull_meV_per_atom": 28, "magnetic_order": "none"}, "run_times": {"this_property": ["r²SCAN relaxation in a fixed cell for the elastic constants, 9 runs (26 atoms, 60 k-points): from 19 s (4 steps) to 3.8 min (10 steps) on 16 vCPUs, summing to 15 min."]}}